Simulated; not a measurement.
{"formula": "LaAgTeS", "space_group": "R-3m", "property": "band gap", "method": {"name": "HSE06, without phonons or spin–orbit coupling, but for the values that name the coupling", "program": "dft", "known_error": "In our tests on 80 compounds of Cu or Ag, HSE06 missed the measured gap by 0.35 eV on average, and was usually too narrow."}, "notes": ["HSE06's band edges were sought on its k-mesh, at points where the ground state's bands lie at or near their edges, and where its own levels pointed to a narrower gap. So a place that symmetry doesn't fix is usually taken from those bands, and is only rough.", "The change that spin–orbit coupling makes to the gap is from HSE06 made self-consistent with it.", "Coordinates of k are in the reciprocal axes of the conventional cell."], "values": {"band_gap_eV": 2.42, "gap_type": "indirect", "valence_top_at": "zone-boundary point k = (0, 0, 1.5)", "conduction_bottom_at": "near k = (0.31, 0.31, 0)", "least_direct_gap_eV": 2.57, "least_direct_gap_at": "zone-boundary point k = (0, 0, 1.5)", "band_gap_with_spin_orbit_eV": 2.18, "least_direct_gap_with_spin_orbit_eV": 2.33}, "structure": {"cell": {"a": 4.676, "c": 35.118}, "sites": [["Ag", "6c", 0, 0, 0.1928], ["La", "6c", 0, 0, 0.3861], ["Te", "6c", 0, 0, 0.1115], ["S", "6c", 0, 0, 0.3034]], "relaxed_in": "r²SCAN+rVV10", "starting_structure": "a calculated one from the Alexandria database"}, "ground_state": {"method": "r²SCAN+rVV10", "program": "dft", "energy_above_hull_meV_per_atom": 14, "band_gap_eV": 1.91, "band_gap_with_spin_orbit_eV": 1.71, "magnetic_order": "none"}, "run_times": {"this_property": ["HSE06 single point with band energies, 2 runs (8 atoms): 9 s (25 k-points, bands at 3 k-points) and 16 s (49 k-points, bands at 4 k-points) on 16 vCPUs (AMD EPYC).", "HSE06+SOC single point with band energies (8 atoms, 25 k-points, bands at 3 k-points): 86 s on 16 vCPUs (AMD EPYC).", "Together these used 30 vCPU-minutes."]}}